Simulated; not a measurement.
{"formula": "Fe2(SeO3)3", "space_group": "P6_3/m", "property": "relaxed structure and ground state", "method": {"name": "PBE0", "program": "dft", "in_general": "The crystal is relaxed with density functional theory in a plane-wave PAW code, using PBE0, a hybrid functional with a quarter of exact exchange, with spin. DFT starts from a learned potential's guess (PET-MAD or PET-OMat) where that lies near the starting structure, and from the starting structure too where the guess goes far. A few collinear magnetic orders are tried wherever a moment survives, and the relaxation keeps the starting symmetry unless such an order lowers it. All this is at 0 K, for perfectly ordered crystals, without zero-point energy, spin–orbit coupling, a Hubbard U or long-range dispersion forces. Here r²SCAN relaxes each crystal first and searches its magnetic orders. PBE0 then relaxes it again on a coarser k-mesh, and its energy is corrected to the usual mesh by the change that r²SCAN shows between the two. In HSE06, where we tested it, that leaves an error of about 2 meV per atom in an insulator, and up to 20 in a metal. Where both functionals give a crystal no moments and a gap of over 0.15 eV, and r²SCAN shows that the coarser mesh displaces its structure, that is corrected in the same way."}, "structure": {"cell": {"a": 8.038, "c": 7.369}, "sites": [["Fe", "4f", "1/3", "2/3", 0.0459], ["Se", "6h", 0.3107, 0.0327, 0.25], ["O", "6h", 0.1245, 0.521, 0.25], ["O", "12i", 0.1733, 0.749, 0.5714]], "relaxed_in": "PBE0", "starting_structure": "a measured one from the Crystallography Open Database", "before_relaxation": {"space_group": "P6_3/m", "cell": {"a": 7.872, "c": 7.326}, "sites": [["Fe", "4f", "1/3", "2/3", 0.0461], ["Se", "6h", 0.3037, 0.0338, 0.25], ["O", "6h", 0.1197, 0.5204, 0.25], ["O", "12i", 0.1794, 0.7627, 0.5707]]}}, "values": {"volume_Å3_per_atom": 14.73, "density_g_per_cm3": 3.97, "formation_energy_eV_per_atom": -1.109, "band_gap_eV": 4.42, "least_direct_gap_eV": 4.46, "magnetic_order": "antiferromagnetic", "net_spin_moment_μB_per_formula_unit": 0.0, "largest_atomic_spin_moment_μB": 3.99}, "measured": ["Measured at an unlisted temperature: a = 7.872 Å and c = 7.326 Å (Kovrugin et al., The Journal of Physical Chemistry C, 2016; COD 1542288). The relaxed volume is 4.9% larger. In the measured cell, the relaxed fractional coordinates put every atom within 0.10 Å of its measured place."], "notes_on_the_results": {"notes": ["Relaxed Fe₂(SeO₃)₃: space group P6_3/m, 28 atoms in the primitive cell, 14.73 Å³ per atom, 3.97 g/cm³", "Neighbours: Fe has 6 O (3 at 1.92 and 3 at 2.12 Å) [FeO₆ octahedron, uneven bonds, angles 75 to 101°]. Se has 3 O (2 at 1.68 and 1 at 1.72 Å) [SeO₃ trigonal pyramid]. O1 has 1 Se at 1.72 Å and 2 Fe at 2.12 Å. O2 has 1 Se at 1.68 Å and 1 Fe at 1.92 Å (Se–O–Fe 146°). The shortest Fe–Fe distance is 3.01 Å.", "Formation energy: −1.109 eV per atom, from ferromagnetic bcc Fe (space group Im-3m), trigonal Se (space group P3_121) and O₂ molecules.", "Magnetism: antiferromagnetic, with no net moment. Spins are opposed in all of the Fe–Fe pairs at 3.01 Å and in all at 4.36 Å. The spins form alternating (111) layers, 1.8 Å apart. The moments within atomic spheres, whose radii are about 0.4 of each atom's shortest bond and so grow with it, are Fe ±3.99, O2 ±0.08 μB. r²SCAN searched the magnetic orders from 12 collinear starts, and its best with opposed spins was then relaxed in PBE0, as were parallel spins. In PBE0 it lies 20 meV per Fe below them. In r²SCAN itself, the best order with opposed spins lies 40 meV per Fe below parallel spins.", "r²SCAN had relaxed the crystal to 14.32 Å³ per atom.", "Band gap (PBE0): 4.42 eV, indirect, from a point near k = (0.27, 0.13, 0.11) to Γ. The least direct gap is 4.46 eV, at Γ. On this structure r²SCAN's gap is 1.96 eV, and its least direct gap is 1.99 eV. Here k is in the reciprocal axes of the conventional cell."]}, "run_times": {"this_calculation": ["The learned potential PET-OMat, first guess at the structure, which DFT may not use (28 atoms): 10 s on 4 vCPUs (AMD EPYC).", "r²SCAN single point, 18 runs: from 7 s (28 atoms, 3×3×3 k-mesh, light settings) to 98 s (28 atoms, 5×5×5 k-mesh, spin-polarised) on 4 vCPUs, summing to 12 min.", "r²SCAN single point, 3 runs (28 atoms, 5×5×5 k-mesh, spin-polarised): 14 to 26 s each on 16 vCPUs, summing to 61 s.", "r²SCAN relaxation, 2 runs (28 atoms, 3×3×3 k-mesh, spin-polarised): 14 s (7 steps) and 15 s (6 steps) on 16 vCPUs (Intel Xeon).", "PBE0 single point, 2 runs (28 atoms, 3×3×3 k-mesh, spin-polarised): 47 to 51 s each on 32 vCPUs (AMD EPYC).", "PBEsol+U single point, 2 runs (28 atoms, 2×2×2 k-mesh, spin-polarised): 9 to 11 s each on 4 vCPUs.", "PBE0 single point, 2 runs (28 atoms, 3×3×3 k-mesh, spin-polarised): 1.7 to 1.8 min each on 32 vCPUs (AMD EPYC).", "PBE0 relaxation, 2 runs (28 atoms, 3×3×3 k-mesh, spin-polarised, 6 steps): 2.0 to 2.5 min each on 32 vCPUs (AMD EPYC).", "r²SCAN single point with band energies, 3 runs (28 atoms, 5×5×5 k-mesh, spin-polarised): from 28 s (bands at 21 k-points) to 53 s (bands at 77 k-points) on 16 vCPUs, summing to 1.9 min.", "PBE0 single point with band energies (28 atoms, 3×3×3 k-mesh, bands at 4 k-points, spin-polarised): 89 s on 16 vCPUs (AMD EPYC).", "Together these used 7.3 vCPU-hours."]}}